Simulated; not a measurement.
{"material": "amorphous SiO₂/largely crystalline HfO₂ with an oxide layer of 75% Zr and 25% Y", "family": "dipole layers between amorphous silica and largely crystalline hafnia", "design": {"dopant": "Y", "codopant": "Zr", "share": 75}, "added_cations_1e14_per_cm2": {"Y": 1.81, "Zr": 5.44}, "method": "Learned potentials made this structure. NEP89 quenched the two films, and PET-MAD relaxed them, and then, with every mass set to 25 u, melted the middle of the stack at 5000 K, held it at 3200 K for 4.5 ps, cooled it to 1400 K in 9 ps and then to 100 K, and relaxed it. r²SCAN at 500 eV (PAW, Γ point, dipole correction) then relaxed it for up to 12 steps, towards 0.12 eV/Å. Atoms tagged 0 stayed where the potentials put them, and those tagged 2 moved as one body. The undoped stacks' and crystalline oxides' values were calculated beforehand in the DFT code, with the same PAW files. A threshold shift is the vacuum step of a blank, which is the same stack with a layer of HfO₂, less this stack's.", "check_against_measurements": "This method missed its check: for six elements, differences between mean shifts were 0.32 V off, where 0.25 was allowed and predicting no change gives 0.44. That supports a large change's direction, and not its size. The other quantities are unchecked. Measured with Y alone, in other stacks: −0.14 V for 0.1 nm of its oxide, and −0.22 V for 0.7 nm (Zheng et al., IEEE Transactions on Electron Devices, 2022). No measured shift was compared for Zr.", "limits": "There is no silicon channel, gate metal or fixed charge, and the layer was put at the interface by hand. The potentials have no explicit long-range electrostatics. PET-MAD's energies favour large dipoles more than r²SCAN's do, so it probably exaggerates differences between layers. The slab's free faces can set its gap. The melt's height is fixed by an assumed volume for each oxide, which the added thickness mostly repeats.", "note": "This is one small glass. Its step scatters from glass to glass by 0.6 to 1.2 V, depending on the layer, so only the mean of many is a prediction. A state's shares are as the DFT code divides it among the atoms, and another division would give other shares.", "zero_of_the_shifts": "The blank only adds HfO₂ to HfO₂, which should shift nothing, yet its vacuum step lies 0.26 ± 0.05 V from that of the stack with no layer, for an unknown cause. So the zero of these shifts is unsure by about that much, and those from the blank were mostly more negative than the measured ones. This layer's mean shift is negative from the blank and positive from the stack with no layer, so the calculation doesn't show which way it moves a threshold.", "threshold_shift_of_all_cells_V": {"mean": -0.12, "standard_error": 0.061, "cells": 127, "mean_from_the_stack_with_no_layer": 0.141}, "r2SCAN": {"vacuum_step_hafnia_less_silica_eV": -0.976, "slab_gap_eV": 4.238, "highest_filled_state_shares": {"O": 0.94, "Si": 0.0, "Hf": 0.04, "Zr": 0.01, "Y": 0.0}, "lowest_empty_state_shares": {"O": 0.33, "Si": 0.01, "Hf": 0.09, "Zr": 0.57, "Y": 0.0}, "threshold_shift_V": -0.815, "largest_force_left_eV_per_angstrom": 0.07, "dopants": {"Y": {"effective_coordination_number": 5.22, "oxygen_bond_angstrom": 2.242, "share_of_its_oxygens_on_Si": 0.82, "share_of_its_oxygens_on_Hf": 0.27}, "Zr": {"effective_coordination_number": 5.34, "oxygen_bond_angstrom": 2.084, "share_of_its_oxygens_on_Si": 0.39, "share_of_its_oxygens_on_Hf": 0.68}}, "Si_O_Si_bridges": 40, "oxygens_on_one_Si": 16, "O_O_bonds": 0}, "structure_from_the_learned_potentials": {"cell_angstrom": [10.5, 10.5, 29.0], "elements": "O O Si O Si O Si O O O O Si O Si O O Si O O O O O O Si O O O O Si O O O Si Si Si O O Si O O Si O Si O O Si Si O O Si O Si Si O Si Si O O O O O O O O O O O Si O O Si Si Hf O O Hf O Hf Hf O O O O O O Hf O Hf O O O O O Hf Hf O Hf Hf O O Hf Hf O O Hf Hf Hf O O Hf O Hf O O O O O O Hf Hf O O O Hf O Hf O O O O O O O O O O O O Hf O O O Hf Hf Zr O O O Zr O O Zr Zr O O Y Y O O O Zr Zr O O O O O", "tags": "11100011000100101010111111001111011110100100110001010000101110011011010122222211221222221121222212211121121121211122221212121121112111112112112111111111111111111111111", "positions_angstrom": [[6.581, 2.47, 9.941], [2.584, 5.434, 9.868], [2.052, 6.677, 10.653], [10.055, 2.446, 8.893], [4.059, 4.326, 5.943], [10.076, 6.903, 7.735], [5.96, 8.375, 16.563], [8.418, 0.052, 12.913], [9.13, 8.247, 5.856], [6.52, 6.773, 7.698], [8.006, 0.011, 5.788], [4.383, 8.736, 10.727], [5.602, 4.932, 5.877], [1.937, 6.441, 5.635], [1.085, 7.51, 9.691], [5.473, 0.71, 6.526], [6.046, 4.682, 12.167], [7.048, 4.171, 7.93], [3.972, 6.45, 15.71], [9.766, 10.467, 7.641], [8.993, 0.516, 10.202], [5.562, 8.105, 9.83], [3.666, 9.848, 9.796], [3.138, 0.838, 9.415], [4.766, 4.191, 9.494], [1.497, 6.378, 12.162], [3.003, 5.303, 5.097], [2.064, 6.485, 7.26], [9.533, 10.47, 11.63], [4.845, 5.663, 12.505], [9.447, 6.296, 11.49], [6.82, 4.931, 10.71], [3.913, 1.186, 6.37], [8.615, 7.683, 11.272], [6.375, 3.985, 9.434], [5.973, 0.514, 11.612], [1.104, 2.412, 14.936], [9.46, 9.825, 6.151], [3.284, 7.583, 11.035], [7.665, 1.368, 7.983], [1.809, 9.397, 5.893], [8.054, 7.744, 9.748], [6.841, 5.403, 6.875], [6.835, 9.361, 7.902], [7.543, 7.836, 12.519], [0.939, 2.483, 9.774], [6.793, 7.977, 8.757], [0.389, 10.054, 5.367], [3.007, 0.001, 5.66], [5.528, 1.92, 11.063], [3.948, 2.685, 5.651], [3.257, 4.307, 8.96], [1.074, 7.456, 8.096], [0.328, 6.162, 5.33], [9.141, 1.09, 8.657], [9.542, 6.713, 6.208], [7.759, 5.258, 15.821], [3.537, 4.511, 7.424], [4.051, 1.804, 10.356], [5.556, 3.095, 12.232], [2.069, 3.244, 8.929], [3.166, 1.264, 7.815], [1.465, 8.93, 7.455], [0.807, 3.193, 11.195], [0.969, 6.893, 16.742], [2.218, 7.992, 5.131], [0.186, 0.811, 12.338], [8.442, 0.942, 14.309], [8.254, 5.712, 6.095], [1.575, 0.965, 9.851], [6.946, 0.243, 7.032], [10.474, 6.069, 12.728], [9.88, 8.799, 23.466], [2.876, 2.302, 21.897], [8.125, 4.706, 23.892], [8.129, 0.892, 22.377], [9.874, 2.304, 21.894], [4.627, 0.892, 22.38], [6.327, 7.442, 19.761], [6.268, 8.044, 14.964], [2.876, 7.55, 21.88], [1.128, 9.944, 23.898], [8.314, 1.077, 20.212], [8.131, 9.948, 23.898], [9.878, 5.023, 22.078], [6.379, 8.801, 23.47], [6.377, 10.277, 22.088], [1.13, 6.138, 22.36], [5.948, 7.087, 17.613], [8.338, 3.564, 19.488], [4.625, 9.948, 23.903], [4.936, 8.955, 19.724], [9.883, 7.55, 21.878], [2.878, 3.555, 23.478], [6.377, 3.559, 23.473], [8.126, 2.262, 23.849], [2.914, 2.635, 19.676], [9.876, 3.556, 23.476], [9.879, 10.277, 22.082], [4.539, 1.131, 20.249], [6.924, 3.447, 15.033], [9.734, 7.714, 19.737], [4.629, 2.26, 23.854], [4.581, 3.645, 19.916], [6.332, 2.802, 19.726], [1.128, 0.891, 22.376], [1.244, 5.322, 18.296], [1.066, 8.813, 20.002], [1.128, 7.502, 23.836], [10.003, 2.461, 19.832], [1.128, 4.7, 23.894], [2.96, 7.725, 19.845], [1.1, 3.701, 19.728], [7.909, 8.86, 19.768], [6.378, 5.024, 22.072], [8.131, 7.508, 23.831], [6.373, 2.303, 21.893], [2.88, 5.02, 22.08], [1.161, 10.236, 18.557], [8.129, 6.141, 22.358], [6.335, 4.481, 18.258], [4.629, 4.704, 23.894], [9.828, 9.191, 18.24], [2.878, 8.799, 23.468], [2.919, 4.085, 17.897], [0.112, 8.287, 15.625], [1.124, 2.257, 23.85], [4.625, 6.452, 20.278], [2.886, 1.172, 18.249], [6.82, 9.519, 17.317], [6.38, 7.553, 21.879], [5.233, 3.879, 15.816], [3.055, 6.581, 18.144], [6.862, 1.222, 14.573], [10.374, 3.954, 17.373], [1.272, 6.344, 20.107], [4.632, 7.507, 23.831], [9.978, 7.11, 13.888], [4.575, 5.116, 17.259], [2.878, 10.275, 22.084], [10.059, 1.259, 18.099], [8.162, 2.896, 16.563], [4.628, 6.139, 22.359], [2.83, 7.974, 16.551], [8.18, 10.421, 18.512], [8.689, 7.842, 15.896], [9.722, 6.156, 18.444], [2.034, 8.073, 14.642], [8.36, 4.758, 17.78], [6.336, 1.294, 18.395], [2.901, 9.142, 18.384], [10.13, 2.267, 16.241], [4.629, 0.043, 18.524], [9.327, 0.308, 15.49], [9.044, 2.452, 14.091], [6.324, 9.763, 13.256], [3.625, 7.084, 13.468], [9.716, 8.88, 11.455], [1.287, 9.626, 16.56], [7.123, 4.811, 13.425], [0.389, 2.692, 13.106], [7.91, 6.778, 14.471], [4.531, 9.18, 16.485], [10.447, 4.632, 13.374], [1.108, 1.111, 20.228], [4.636, 8.883, 12.346], [8.021, 6.393, 20.261]]}, "structure_after_r2SCAN": {"cell_angstrom": [10.5, 10.5, 29.0], "elements": "O O Si O Si O Si O O O O Si O Si O O Si O O O O O O Si O O O O Si O O O Si Si Si O O Si O O Si O Si O O Si Si O O Si O Si Si O Si Si O O O O O O O O O O O Si O O Si Si Hf O O Hf O Hf Hf O O O O O O Hf O Hf O O O O O Hf Hf O Hf Hf O O Hf Hf O O Hf Hf Hf O O Hf O Hf O O O O O O Hf Hf O O O Hf O Hf O O O O O O O O O O O O Hf O O O Hf Hf Zr O O O Zr O O Zr Zr O O Y Y O O O Zr Zr O O O O O", "tags": "11100011000100101010111111001111011110100100110001010000101110011011010122222211221222221121222212211121121121211122221212121121112111112112112111111111111111111111111", "positions_angstrom": [[6.537, 2.435, 9.878], [2.535, 5.388, 9.84], [2.057, 6.655, 10.613], [10.055, 2.446, 8.893], [4.059, 4.326, 5.943], [10.076, 6.903, 7.735], [5.999, 8.351, 16.334], [8.444, 0.011, 12.838], [9.13, 8.247, 5.856], [6.52, 6.773, 7.698], [8.006, 0.011, 5.788], [4.378, 8.734, 10.682], [5.602, 4.932, 5.877], [1.937, 6.441, 5.635], [1.086, 7.516, 9.687], [5.473, 0.71, 6.526], [6.054, 4.64, 12.098], [7.048, 4.171, 7.93], [4.025, 6.432, 15.497], [9.766, 10.467, 7.641], [8.975, 0.503, 10.18], [5.583, 8.107, 9.827], [3.656, 9.828, 9.74], [3.128, 0.824, 9.402], [4.752, 4.185, 9.496], [1.529, 6.332, 12.12], [3.003, 5.303, 5.097], [2.064, 6.485, 7.26], [9.566, 10.444, 11.577], [4.824, 5.588, 12.38], [9.495, 6.276, 11.409], [6.849, 4.888, 10.662], [3.913, 1.186, 6.37], [8.671, 7.67, 11.194], [6.359, 3.961, 9.404], [5.981, 0.455, 11.509], [1.176, 2.429, 14.799], [9.46, 9.825, 6.151], [3.318, 7.538, 10.935], [7.665, 1.368, 7.983], [1.809, 9.397, 5.893], [8.092, 7.74, 9.685], [6.841, 5.403, 6.875], [6.835, 9.361, 7.902], [7.58, 7.826, 12.406], [0.955, 2.484, 9.727], [6.793, 7.977, 8.757], [0.389, 10.054, 5.367], [3.007, 0.001, 5.66], [5.522, 1.879, 11.021], [3.948, 2.685, 5.651], [3.248, 4.284, 8.947], [1.074, 7.456, 8.096], [0.328, 6.162, 5.33], [9.141, 1.09, 8.657], [9.542, 6.713, 6.208], [7.804, 5.233, 15.69], [3.537, 4.511, 7.424], [4.014, 1.786, 10.372], [5.594, 3.041, 12.197], [2.066, 3.22, 8.848], [3.166, 1.264, 7.815], [1.465, 8.93, 7.455], [0.873, 3.244, 11.125], [1.035, 6.927, 16.583], [2.218, 7.992, 5.131], [0.219, 0.805, 12.256], [8.453, 0.914, 14.217], [8.254, 5.712, 6.095], [1.566, 0.96, 9.826], [6.946, 0.243, 7.032], [10.501, 6.048, 12.667], [9.991, 8.761, 23.169], [2.987, 2.264, 21.6], [8.236, 4.668, 23.596], [8.24, 0.853, 22.08], [9.985, 2.266, 21.597], [4.738, 0.853, 22.084], [6.431, 7.445, 19.486], [6.322, 7.985, 14.761], [2.987, 7.511, 21.584], [1.239, 9.905, 23.601], [8.439, 1.023, 19.91], [8.242, 9.91, 23.602], [9.989, 4.984, 21.781], [6.49, 8.762, 23.173], [6.488, 10.238, 21.791], [1.24, 6.099, 22.064], [5.989, 7.065, 17.367], [8.413, 3.544, 19.31], [4.736, 9.909, 23.606], [5.042, 8.95, 19.435], [9.994, 7.512, 21.581], [2.989, 3.517, 23.182], [6.488, 3.52, 23.177], [8.237, 2.224, 23.553], [3.01, 2.611, 19.403], [9.987, 3.518, 23.179], [9.99, 10.238, 21.785], [4.66, 1.114, 19.951], [6.963, 3.427, 14.915], [9.838, 7.722, 19.445], [4.74, 2.222, 23.557], [4.657, 3.631, 19.68], [6.403, 2.779, 19.474], [1.239, 0.852, 22.079], [1.336, 5.311, 18.08], [1.154, 8.804, 19.71], [1.239, 7.463, 23.539], [10.111, 2.465, 19.556], [1.239, 4.662, 23.597], [3.08, 7.721, 19.57], [1.21, 3.694, 19.522], [8.034, 8.843, 19.452], [6.489, 4.985, 21.776], [8.242, 7.469, 23.535], [6.484, 2.264, 21.597], [2.991, 4.982, 21.783], [1.279, 10.239, 18.287], [8.24, 6.102, 22.062], [6.402, 4.492, 18.071], [4.74, 4.666, 23.598], [9.944, 9.15, 17.888], [2.988, 8.76, 23.172], [2.991, 4.067, 17.662], [0.117, 8.322, 15.528], [1.234, 2.219, 23.554], [4.736, 6.438, 19.981], [3.003, 1.158, 17.96], [6.822, 9.513, 17.098], [6.491, 7.515, 21.583], [5.265, 3.847, 15.653], [3.141, 6.567, 17.896], [6.878, 1.209, 14.455], [10.435, 3.91, 17.251], [1.386, 6.334, 19.852], [4.742, 7.468, 23.535], [10.014, 7.13, 13.784], [4.641, 5.122, 17.075], [2.989, 10.236, 21.788], [10.163, 1.228, 17.857], [8.214, 2.896, 16.435], [4.739, 6.101, 22.062], [2.88, 7.978, 16.311], [8.29, 10.42, 18.194], [8.692, 7.819, 15.775], [9.835, 6.148, 18.202], [2.034, 8.04, 14.459], [8.415, 4.777, 17.648], [6.448, 1.304, 18.11], [3.009, 9.143, 18.127], [10.17, 2.286, 16.074], [4.752, 0.036, 18.214], [9.308, 0.28, 15.422], [9.088, 2.408, 13.981], [6.33, 9.726, 13.17], [3.644, 7.051, 13.342], [9.777, 8.863, 11.376], [1.408, 9.668, 16.296], [7.148, 4.793, 13.322], [0.434, 2.695, 13.0], [7.964, 6.744, 14.342], [4.59, 9.174, 16.181], [10.415, 4.625, 13.345], [1.225, 1.105, 19.942], [4.603, 8.888, 12.296], [8.107, 6.355, 19.938]]}, "run_times": ["melt and quench of 2 cells with the learned potential PET-MAD, 64 runs (167 atoms): 2,131 to 6,857 s each on 4 vCPUs (AMD EPYC, Intel Xeon).", "r²SCAN relaxation, 127 runs (167 atoms): 118 to 1,053 s each on 16 vCPUs (AMD EPYC, Intel Xeon).", "HSE06 single point, 4 runs (167 atoms): 379 to 1,100 s each on 16 vCPUs (AMD EPYC)."]}